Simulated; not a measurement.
{"formula": "HfSiO4", "space_group": "I4_1/amd", "property": "a dopant's or impurity's charge states, levels and formation energy", "of": {"defect": "interstitial Fe"}, "series": ["Guests between the atoms in HfSiO4 (I4_1/amd)", "Fe between the atoms in different crystals"], "results": {"r²SCAN": {"method": {"name": "r²SCAN supercell at one k-point, searched from several starting structures in PBEsol, corrected for its size, and set against HSE06's band edges, with the energies of the states that are stable or nearly so from a larger supercell of 252 atoms", "program": "VASP 6.6.1 for the supercells and the alignment of the band edges, and our DFT code for the host's permittivities, gap in HSE06 and competing phases, with our own scripts for the search, the relaxations and the size correction", "known_error": "As it's run here, against 10 measured levels of interstitials (all in Si or Ge), this method was 0.08 eV off on average, or 7% of the gap (18% at worst), where guessing mid-gap is 27% off. Any that it didn't find in the gap (2) count as at its edge. That passed our mark. The tests of the method as it's run here weren't blind: the calculation, and our rules for which values count, were refined after results on those cases had been seen, though nothing was fitted to them. Formation energies were checked only for 8 interstitial 3d metals in Si, and were 0.43 eV (16%) from measured ones on average, and mostly too low.", "formation_energies": "They are VASP's, all lowered by 0.06 eV, which is our DFT code's difference from it on single points at a charge of +1, each with its own elements. That is because VASP's PAW files here are lighter. At a charge of +4 the shifted energy still lies about 0.21 eV above our DFT code's."}, "values": {"host_band_gap_in_HSE06_eV": 7.25, "stable_charges": [4, 3, 2, 1, 0, -1, -2], "transition_levels": [{"charges": "+4/+3", "above_valence_band_eV": 0.3, "below_conduction_band_eV": 6.95}, {"charges": "+3/+2", "above_valence_band_eV": 1.72, "below_conduction_band_eV": 5.52}, {"charges": "+2/+1", "above_valence_band_eV": 3.54, "below_conduction_band_eV": 3.7}, {"charges": "+1/0", "above_valence_band_eV": 5.16, "below_conduction_band_eV": 2.08}, {"charges": "0/-1", "above_valence_band_eV": 5.67, "below_conduction_band_eV": 1.58}, {"charges": "-1/-2", "above_valence_band_eV": 5.82, "below_conduction_band_eV": 1.43}], "formation_energy_with_fermi_level_at_valence_band_top_eV": {"+4": -5.28, "+3": -4.98, "+2": -3.26, "+1": 0.29, "0": 5.45, "-1": 11.12, "-2": 16.93}, "formation_energy_with_fermi_level_in_mid_gap_eV": 3.91, "growth_for_these_energies": {"favours_the_defect": "most", "chemical_potentials_from_elements_at_0_K_eV": {"Fe": 0.0}, "in_equilibrium_with": ["elemental Fe"]}, "unpaired_electrons": {"+4": null, "+3": null, "+2": 4, "+1": 3, "0": 2, "-1": 1, "-2": 0}}, "bader_charges": {"method": "Bader's partition of r²SCAN's density in our DFT code, on VASP's structures and spins, in units of e. They are usually much smaller than formal charges.", "by_the_cell's_charge": {"+4": {"guest": 1.86, "nearest_neighbours": [{"element": "O", "count": 5, "mean_charge": -1.34, "in_the_perfect_crystal": -1.53}]}, "+3": {"guest": 1.78, "nearest_neighbours": [{"element": "O", "count": 6, "mean_charge": -1.49, "in_the_perfect_crystal": -1.53}]}, "+2": {"guest": 1.38, "nearest_neighbours": [{"element": "O", "count": 6, "mean_charge": -1.52, "in_the_perfect_crystal": -1.53}]}, "+1": {"guest": 0.93, "nearest_neighbours": [{"element": "O", "count": 6, "mean_charge": -1.53, "in_the_perfect_crystal": -1.53}]}, "0": {"guest": 0.46, "nearest_neighbours": [{"element": "Si", "count": 1, "mean_charge": 3.19, "in_the_perfect_crystal": 3.32}, {"element": "O", "count": 4, "mean_charge": -1.53, "in_the_perfect_crystal": -1.53}]}, "−1": {"guest": 0.06, "nearest_neighbours": [{"element": "Si", "count": 2, "mean_charge": 3.03, "in_the_perfect_crystal": 3.32}, {"element": "O", "count": 4, "mean_charge": -1.5, "in_the_perfect_crystal": -1.53}]}, "−2": {"guest": -0.49, "nearest_neighbours": [{"element": "Si", "count": 2, "mean_charge": 2.92, "in_the_perfect_crystal": 3.32}, {"element": "O", "count": 4, "mean_charge": -1.47, "in_the_perfect_crystal": -1.53}]}}}, "second_code": {"method": "Our DFT code repeated the stable states in r²SCAN as single points on VASP's structures and spins, with its own PAW files and its own energies of the elements. It then searched each for a lower electronic state, with the spin free and the atoms held. The structures, the band edges, any change in a larger supercell and any hydrogen-like estimate are taken from the first calculation, so those aren't checked.", "levels_above_valence_band": {"(+4/+3)": {"VASP_eV": 0.3, "dft_eV": 0.44, "difference_as_percent_of_the_gap": 1.9}, "(+3/+2)": {"VASP_eV": 1.72, "dft_eV": 1.76, "difference_as_percent_of_the_gap": 0.5}, "(+2/+1)": {"VASP_eV": 3.54, "dft_eV": 3.58, "difference_as_percent_of_the_gap": 0.5}, "(+1/0)": {"VASP_eV": 5.16, "dft_eV": 5.21, "difference_as_percent_of_the_gap": 0.7}, "(0/−1)": {"VASP_eV": 5.67, "dft_eV": 5.72, "difference_as_percent_of_the_gap": 0.7}, "(−1/−2)": {"VASP_eV": 5.82, "dft_eV": 5.85, "difference_as_percent_of_the_gap": 0.5}}, "formation_energy_from_the_elements_in_mid_gap": {"VASP_eV": 3.97, "dft_eV": 3.91, "difference_as_percent": -1.5}, "search_by_charge": {"+4": "It found no state more than 0.05 eV lower.", "+3": "It found no state more than 0.05 eV lower.", "+2": "It found no state more than 0.05 eV lower.", "+1": "It found no state more than 0.05 eV lower.", "0": "It found no state more than 0.05 eV lower.", "−1": "It found no state more than 0.05 eV lower.", "−2": "It found no state more than 0.05 eV lower."}}, "g0w0": {"method": "Our DFT code ran G₀W₀ from r²SCAN, without spin–orbit coupling, on the host's own cell, with a k-mesh of 3×3×3, and on the defect's closed shells, with the supercell's 96 sites and one k-point. A closed shell's quasiparticle gives the level with the atoms held, and our own code corrects that for the cell's size, taking its charge as a point. VASP's energy of the relaxation that follows is added where an electron leaves, and subtracted where one arrives. A level that takes several electrons at once is the mean of its steps. These levels weren't converged in the cell's size or checked against measurements, and a d or f level can depend strongly on the functional from which G₀W₀ starts.", "host's_gap_eV": 8.12, "levels": {"(−1/−2)": {"r²SCAN's_level_as_percent_of_HSE06's_gap": 80, "G₀W₀'s_level_above_its_valence_band_eV": 6.27, "as_percent_of_its_gap": 77, "steps": [{"from_charge": -2, "to_charge": -1, "G₀W₀'s_level_with_the_atoms_held_eV": 5.06, "r²SCAN's_relaxation_energy_eV": 1.18, "change_in_a_larger_supercell_eV": 0.03}]}}}}, "HSE06": {"method": {"name": "HSE06 supercell at one k-point, with the atoms relaxed from where r²SCAN left them after a search in PBEsol, and also from where the other hybrid did, and corrected for its size, with r²SCAN's changes of energy in a larger supercell of 252 atoms", "program": "Our DFT code, after the semilocal runs in VASP 6.6.1, with our own scripts for the search, the relaxations and the size correction", "known_error": "As it's run here, against 9 measured levels of interstitials (all in Si or Ge), this method was 0.13 eV off on average, or 12% of the gap (28% at worst), where guessing mid-gap is 26% off. Any that it didn't find in the gap (2) count as at its edge. That missed our pass mark, since it lacked over a fifth of the levels. It gave no value for 1 more. The tests of the method as it's run here weren't blind: the calculation, and our rules for which values count, were refined after results on those cases had been seen, though nothing was fitted to them."}, "values": {"host_band_gap_eV": 7.25, "stable_charges": [3, 2, 1, 0, -1, -2], "transition_levels": [{"charges": "+3/+2", "above_valence_band_eV": 1.51, "below_conduction_band_eV": 5.74}, {"charges": "+2/+1", "above_valence_band_eV": 3.83, "below_conduction_band_eV": 3.41}, {"charges": "+1/0", "above_valence_band_eV": 5.59, "below_conduction_band_eV": 1.65}, {"charges": "0/-1", "above_valence_band_eV": 6.04, "below_conduction_band_eV": 1.21}, {"charges": "-1/-2", "above_valence_band_eV": 6.18, "below_conduction_band_eV": 1.06}], "capture_of_a_carrier": {"charge_before": 1, "captures": "hole", "zero_phonon_line_eV": 3.83, "relaxation_energy_eV": 1.07, "mean_phonon_energy_meV": 71, "huang_rhys_factor": 15.1, "classical_barrier_to_nonradiative_capture_eV": 1.77, "emission_peak_if_radiative_eV": 2.76, "emission_width_at_300_K_eV": 0.69}}}, "DD-RSH-CAM": {"method": {"name": "DD-RSH-CAM supercell at one k-point, with the atoms relaxed from where r²SCAN left them after a search in PBEsol, and corrected for its size, with r²SCAN's changes of energy in a larger supercell of 252 atoms", "program": "Our DFT code, after the semilocal runs in VASP 6.6.1, with our own scripts for the search, the relaxations and the size correction", "known_error": "As it's run here, against 9 measured levels of interstitials (all in Si or Ge), this method was 0.23 eV off on average, or 20% of the gap (54% at worst), and mostly too high, where guessing mid-gap is 26% off. Any that it didn't find in the gap (2) count as at its edge. That missed our pass mark, since it lacked over a fifth of the levels. It gave no value for 1 more. The tests of the method as it's run here weren't blind: the calculation, and our rules for which values count, were refined after results on those cases had been seen, though nothing was fitted to them."}, "values": {"stable_charges": null, "transition_levels": null}}}, "formation_energy_from_the_elements_in_mid_gap": {"about": "The guest comes from its element at 0 K, and any atom that it replaces returns to its own, so no compound limits their chemical potentials. The Fermi level is in the middle of HSE06's gap, and each method has its own lowest charge there. The elements have r²SCAN's structures and magnetic orders in each method, but for weak moments and moves worth under 0.05 eV, and any change that r²SCAN found in a larger supercell is added in each. Unless it's noted otherwise, the r²SCAN and rev-vdW-DF2 values are VASP's, shifted by our DFT code's difference from it on single points in r²SCAN. The HSE06 value comes from the same code and supercells as its levels, with no dispersion forces. The rev-vdW-DF2 value comes from single points in VASP on r²SCAN's structures and spins, at each charge within 0.5 eV of the lowest in r²SCAN. HSE06's and rev-vdW-DF2's formation energies haven't been checked against measurements. The charge in mid-gap is +1 in r²SCAN, +2 in HSE06, +1 in rev-vdW-DF2. HSE06's value rests on elemental Fe, and a hybrid is poorly suited to a magnetic metal.", "r²SCAN": {"program": "VASP, shifted towards our DFT code", "charge": 1, "energy_eV": 3.91}, "HSE06": {"program": "our DFT code", "charge": 2, "energy_eV": 3.17, "by_charge_with_fermi_level_at_valence_band_top_eV": {"+3": -5.58, "+2": -4.08, "+1": -0.25, "0": 5.34, "−1": 11.38, "−2": 17.56}}, "rev-vdW-DF2": {"program": "VASP, shifted towards our DFT code", "charge": 1, "energy_eV": 4.24}, "agreement": {"on_the_sign": "they agree", "spread_eV": 1.07, "spread_as_percent_of_the_mean_size": 28}}, "explaining_quantities": {"about": "These are for the first supercell, and the charges that came out stable, except those whose energy is only an estimate. Each functional relaxes from the last one's structure, and stops once it's predicted to gain under 8 meV more (16 in r²SCAN, after its first step), so distances may be a few hundredths of an Å off its own minimum, or still the last one's. One k-point can split bonds that should be equal, by as much as 6% for a soft centre in a narrow gap, and so a splitting of that size doesn't show a real distortion. A guest's move off its site may be false too. Orbitals are Kohn–Sham ones at the supercell's one k-point, which misses the band edges, and count from that functional's own valence-band top with no correction for the cell's charge, so they aren't transition levels. The nearest atoms needn't all be bonded.", "host_band_edges_on_r²SCAN's_structure_with_the_mean_potentials_aligned": {"r²SCAN": {"valence_band_top_eV": 0.0, "conduction_band_bottom_eV": 5.95}, "HSE06": {"valence_band_top_eV": -0.82, "conduction_band_bottom_eV": 6.43}}, "host_static_permittivity_in_r²SCAN_principal_values": [11.6, 11.6, 11.6], "r²SCAN": {"moments_and_shares": "within VASP's atomic spheres", "by_charge": {"+4": {"is_settled": false, "nearest_atoms_Å": {"O": [1.7, 1.89, 1.92, 1.99, 2.02]}, "largest_move_of_a_host_atom_Å": 0.88, "the_cell's_moment_μB": 4, "moment_on_the_guest_μB": 3.21, "highest_filled_orbital": {"eV": -0.08, "percent_on_the_guest": 3}, "lowest_empty_orbital": {"eV": 1.23, "percent_on_the_guest": 51}}, "+3": {"is_settled": false, "nearest_atoms_Å": {"O": [1.91, 1.91, 2.01, 2.01, 2.06, 2.06]}, "largest_move_of_a_host_atom_Å": 0.36, "the_cell's_moment_μB": 5, "moment_on_the_guest_μB": 4.02, "highest_filled_orbital": {"eV": 0.2, "percent_on_the_guest": 38}, "lowest_empty_orbital": {"eV": 1.69, "percent_on_the_guest": 81}}, "+2": {"nearest_atoms_Å": {"O": [1.98, 1.98, 2.08, 2.08, 2.12, 2.12]}, "largest_move_of_a_host_atom_Å": 0.3, "the_cell's_moment_μB": 4, "moment_on_the_guest_μB": 3.55, "highest_filled_orbital": {"eV": 1.88, "percent_on_the_guest": 80}, "lowest_empty_orbital": {"eV": 3.21, "percent_on_the_guest": 88}}, "+1": {"nearest_atoms_Å": {"O": [2.0, 2.0, 2.11, 2.11, 2.33, 2.33]}, "largest_move_of_a_host_atom_Å": 0.29, "the_cell's_moment_μB": 3, "moment_on_the_guest_μB": 2.88, "highest_filled_orbital": {"eV": 3.36, "percent_on_the_guest": 86}, "lowest_empty_orbital": {"eV": 4.76, "percent_on_the_guest": 86}}, "0": {"nearest_atoms_Å": {"O": [1.99, 1.99, 2.14, 2.18], "Si": [2.3]}, "largest_move_of_a_host_atom_Å": 0.34, "the_cell's_moment_μB": 2, "moment_on_the_guest_μB": 2.05, "highest_filled_orbital": {"eV": 3.79, "percent_on_the_guest": 81}, "lowest_empty_orbital": {"eV": 5.64, "percent_on_the_guest": 48}}, "-1": {"nearest_atoms_Å": {"O": [1.94, 2.0, 2.18, 2.21], "Si": [2.19, 2.33]}, "largest_move_of_a_host_atom_Å": 0.53, "the_cell's_moment_μB": 1, "moment_on_the_guest_μB": 1.22, "highest_filled_orbital": {"eV": 3.93, "percent_on_the_guest": 82}, "lowest_empty_orbital": {"eV": 5.75, "percent_on_the_guest": 44}}, "-2": {"nearest_atoms_Å": {"O": [1.96, 1.96, 2.19, 2.2], "Si": [2.16, 2.17]}, "largest_move_of_a_host_atom_Å": 0.64, "the_cell's_moment_μB": 0, "highest_filled_orbital": {"eV": 3.68, "percent_on_the_guest": 86}, "lowest_empty_orbital": {"eV": 5.93, "percent_on_the_guest": 6}}}}, "HSE06": {"moments_and_shares": "Hirshfeld's and Voronoi's, in our DFT code", "by_charge": {"+3": {"nearest_atoms_Å": {"O": [1.9, 1.9, 2.0, 2.0, 2.05, 2.05]}, "largest_move_of_a_host_atom_Å": 0.37, "the_cell's_moment_μB": 5, "moment_on_the_guest_μB": 4.08, "highest_filled_orbital": {"eV": -0.09, "percent_on_the_guest": 7}, "lowest_empty_orbital": {"eV": 3.27, "percent_on_the_guest": 72}}, "+2": {"nearest_atoms_Å": {"O": [1.97, 1.97, 2.09, 2.09, 2.12, 2.12]}, "largest_move_of_a_host_atom_Å": 0.29, "the_cell's_moment_μB": 4, "moment_on_the_guest_μB": 3.53, "highest_filled_orbital": {"eV": 1.43, "percent_on_the_guest": 71}, "lowest_empty_orbital": {"eV": 5.34, "percent_on_the_guest": 73}}, "+1": {"nearest_atoms_Å": {"O": [1.99, 1.99, 2.11, 2.11, 2.32, 2.32]}, "largest_move_of_a_host_atom_Å": 0.28, "the_cell's_moment_μB": 3, "moment_on_the_guest_μB": 2.81, "highest_filled_orbital": {"eV": 3.25, "percent_on_the_guest": 82}, "lowest_empty_orbital": {"eV": 6.78, "percent_on_the_guest": 38}}, "0": {"nearest_atoms_Å": {"O": [2.01, 2.01, 2.14, 2.16, 2.42, 2.45], "Si": [2.47, 2.51]}, "largest_move_of_a_host_atom_Å": 0.31, "the_cell's_moment_μB": 2, "moment_on_the_guest_μB": 2.13, "highest_filled_orbital": {"eV": 4.42, "percent_on_the_guest": 72}, "lowest_empty_orbital": {"eV": 7.11, "percent_on_the_guest": 6}}, "-1": {"nearest_atoms_Å": {"O": [1.94, 1.99, 2.16, 2.24], "Si": [2.17, 2.37]}, "largest_move_of_a_host_atom_Å": 0.56, "the_cell's_moment_μB": 1, "moment_on_the_guest_μB": 1.21, "highest_filled_orbital": {"eV": 4.05, "percent_on_the_guest": 66}, "lowest_empty_orbital": {"eV": 7.13, "percent_on_the_guest": 4}}, "-2": {"nearest_atoms_Å": {"O": [1.95, 1.95, 2.17, 2.18], "Si": [2.15, 2.16]}, "largest_move_of_a_host_atom_Å": 0.65, "the_cell's_moment_μB": 0, "highest_filled_orbital": {"eV": 3.75, "percent_on_the_guest": 60}, "lowest_empty_orbital": {"eV": 7.22, "percent_on_the_guest": 3}}}}}, "structure": {"host": {"relaxed_in": "r²SCAN", "relaxed_by": "our DFT code", "origin_choice": 2, "cell": {"a": 6.581, "c": 5.971}, "sites": [["Hf", "4a", 0, 0.75, 0.125], ["Si", "4b", 0, 0.25, 0.375], ["O", "16h", 0, 0.0654, 0.1948]], "starting_structure": "a measured one from the Crystallography Open Database"}, "defect_in_r²SCAN": {"supercell_vectors_Å": [[6.581, -6.581, 5.971], [6.581, 6.581, 5.971], [-6.581, -6.581, 5.971]], "the_16_nearest_atoms_from_the_guest_by_charge_Å": {"+4, not settled": [["O", 1.64, 0.06, 0.43], ["O", -1.86, 0.16, -0.25], ["O", 0.19, 1.23, -1.46], ["O", -0.44, 1.24, 1.5], ["O", 0.27, -1.68, -1.09], ["O", -0.53, -1.71, 1.16], ["Si", -1.92, 1.49, 0.8], ["Hf", 1.7, -2.06, 0.91], ["Si", 1.58, 2.1, -1.19], ["Hf", -1.9, -2.05, -0.77], ["Hf", 1.61, 1.42, 2.29], ["O", 1.62, 2.69, 0.28], ["O", 1.57, -0.68, 2.72], ["O", -1.8, -0.69, -2.58], ["Hf", -1.88, 1.43, -2.25], ["O", -1.92, 2.62, -0.32]], "+3, not settled": [["O", -1.86, 0.3, -0.3], ["O", 1.86, 0.3, 0.29], ["O", -0.4, -1.61, 1.12], ["O", 0.4, -1.61, -1.13], ["O", -0.36, 1.36, 1.51], ["O", 0.36, 1.36, -1.51], ["Si", -1.8, 1.62, 0.75], ["Si", 1.8, 1.62, -0.76], ["Hf", -1.85, -1.95, -0.83], ["Hf", 1.85, -1.95, 0.83], ["O", 1.68, -0.57, 2.61], ["O", -1.68, -0.57, -2.61], ["Hf", 1.73, 1.55, 2.28], ["Hf", -1.73, 1.55, -2.28], ["Si", -1.65, -1.74, 2.24], ["Si", 1.65, -1.74, -2.24]], "+2": [["O", -1.93, 0.31, -0.3], ["O", 1.93, 0.31, 0.3], ["O", -0.41, -1.69, 1.15], ["O", 0.41, -1.69, -1.15], ["O", -0.39, 1.37, 1.57], ["O", 0.39, 1.37, -1.57], ["Si", -1.8, 1.6, 0.75], ["Si", 1.8, 1.6, -0.75], ["Hf", -1.79, -1.89, -0.8], ["Hf", 1.79, -1.89, 0.8], ["O", 1.66, -0.56, 2.62], ["O", -1.66, -0.56, -2.62], ["Hf", 1.72, 1.55, 2.26], ["Hf", -1.72, 1.55, -2.27], ["O", 1.74, 2.76, 0.36], ["O", -1.74, 2.76, -0.36]], "+1": [["O", -1.93, 0.43, -0.31], ["O", 1.93, 0.43, 0.31], ["O", -0.43, -1.7, 1.16], ["O", 0.43, -1.7, -1.16], ["O", 0.42, 1.54, -1.69], ["O", -0.42, 1.55, 1.69], ["Si", -1.77, 1.69, 0.76], ["Si", 1.77, 1.69, -0.76], ["Hf", -1.74, -1.77, -0.78], ["Hf", 1.74, -1.77, 0.78], ["O", -1.64, -0.47, -2.63], ["O", 1.64, -0.47, 2.63], ["Hf", 1.69, 1.63, 2.26], ["Hf", -1.69, 1.63, -2.26], ["Si", 1.67, -1.69, -2.25], ["Si", -1.67, -1.69, 2.25]], "0": [["O", 1.9, 0.35, 0.45], ["O", -1.94, 0.38, -0.29], ["O", 0.35, -1.78, -1.13], ["O", -0.49, -1.73, 1.22], ["Si", 1.54, 1.56, -0.69], ["O", -0.51, 1.56, 1.87], ["Si", -1.75, 1.62, 0.79], ["O", 0.34, 1.66, -1.86], ["Hf", 1.65, -1.79, 0.83], ["Hf", -1.77, -1.77, -0.74], ["O", -1.71, -0.5, -2.61], ["O", 1.57, -0.52, 2.72], ["Si", 1.59, -1.74, -2.2], ["Hf", 1.62, 1.57, 2.31], ["O", 1.59, 2.79, 0.39], ["Hf", -1.76, 1.59, -2.23]], "-1": [["O", -1.89, 0.29, -0.35], ["O", 1.91, 0.31, 0.48], ["O", 0.49, -1.83, -1.07], ["Si", -1.33, 1.51, 0.87], ["O", -0.36, -1.79, 1.25], ["Si", 1.63, 1.55, -0.63], ["O", 0.49, 1.65, -1.84], ["Hf", -1.65, -1.8, -0.71], ["Hf", 1.75, -1.81, 0.88], ["O", -0.37, 1.99, 2.17], ["Hf", -1.62, 1.52, -2.13], ["O", -1.58, -0.56, -2.61], ["O", -1.59, 2.74, -0.24], ["Si", 1.72, -1.78, -2.14], ["Hf", 1.69, 1.54, 2.36], ["O", 1.69, -0.55, 2.77]], "-2": [["O", 1.89, 0.26, 0.41], ["O", -1.89, 0.27, -0.45], ["Si", 1.34, 1.49, -0.82], ["Si", -1.37, 1.49, 0.78], ["O", 0.4, -1.81, -1.17], ["O", -0.45, -1.83, 1.13], ["Hf", 1.67, -1.8, 0.78], ["Hf", -1.72, -1.8, -0.82], ["O", 0.43, 2.05, -2.12], ["O", -0.48, 2.09, 2.08], ["Hf", 1.55, 1.49, 2.15], ["Hf", -1.62, 1.5, -2.21], ["O", 1.61, -0.58, 2.68], ["O", 1.61, 2.73, 0.29], ["O", -1.65, 2.72, -0.34], ["O", -1.65, -0.57, -2.72]]}}}, "notes": {"on all the methods": ["Charges from +4 to −2 were calculated, in a supercell of 96 atoms whose images lie 11.1 Å apart. There, at one mean-value k-point, away from Γ, VASP relaxed 115 defect structures with PBEsol, and then, with r²SCAN, the best at each charge that the defect held. A relaxation stops, often at its first step in the second functional, once it is predicted to gain under 4 meV more in the first or 8 meV in the second (16 after its first step), and that gain is counted. One that runs out of steps may have up to 50 meV left. The size correction (after Kumagai and Oba) uses a static permittivity of 11.6. Of the structures in PBEsol, 60 began from random places, at charges of +4, +3, +2, +1, 0, −1 and −2, and two of these came to no usable end. Where PBEsol left other forms near the best there, the lowest few were relaxed in r²SCAN too. Last, 14 in PBEsol began from the best structure of a nearby charge. That stage found no clearly lower state that is counted. Since the first supercell's size can decide between close structures, one more of them, at a charge of +4, was relaxed in r²SCAN in a larger one too. That gave no usable energy.", "Only its likeliest places and some random ones were calculated, so a lower one may have been missed.", "A guest that takes a host atom's site, and leaves that atom between the others, can count as this defect too, but the search often misses such forms. The values aren't compared with those of the two as separate defects, which may cost less.", "Every value leaves out spin–orbit coupling, which in r²SCAN hardly changes the host's gap.", "The host was relaxed with its symmetry kept. On a coarser k-mesh that both codes took, VASP's gap with the supercell's PAW files differs from our DFT code's in HSE06 by −0.108 eV (−1.5%), and in DD-RSH-CAM by −0.195 eV (−2.2%). The conduction-band bottom is set by our DFT code's gap, so depths below it from VASP's cells would change by as much against VASP's own.", "DD-RSH-CAM's share of exact exchange comes from the electronic permittivity in r²SCAN, and wasn't made self-consistent. Fitted to the screening in the random-phase approximation on r²SCAN's bands, its inverse range is 1.49 Å⁻¹.", "The search can still miss a lower structure. In 91 settled defects of a random sample, twelve further random starting structures at each charge that they held lowered the least energy at some Fermi level by over 0.1 eV in 11, in r²SCAN's first supercell. The median of those falls was 0.4 eV (17% of the gap), and the largest 1.9 eV. Counting unstable charges too, 27 of 424 states fell by over 0.1 eV. This record's values include no such further random structures.", "To scale any error here, 0.1 eV is 1.4% of this crystal's gap in HSE06. The tests and other runs of ours that the methods' notes cite mostly used earlier builds of the programs."], "on r²SCAN": ["Aligned by the mean electrostatic potential, HSE06's valence-band top lies 0.82 eV below r²SCAN's, and its conduction-band bottom 0.48 eV above r²SCAN's, whose gap is 5.95 eV with the supercell's settings. Unless it is said below, a deep level stays put while those edges move, so its depth changes by that edge's shift.", "With r²SCAN, VASP also relaxed the states that are stable or nearly so in a larger supercell, of 252 atoms whose images lie 14.5 Å apart, and corrected them likewise. That changed their energies by +0.06 eV at +4, +0.07 eV at +3, +0.01 eV at +2, −0.03 eV at +1, −0.03 eV at 0, −0.03 eV at −1 and 0.00 eV at −2. The results include those changes, while the structures and the relaxation that follows a capture are the first cell's. Any other charge takes the change of the nearest one that was repeated. Counting from the valence-band top, the first cell alone gave (+4/+3) at 0.29 eV; (+3/+2) at 1.78 eV; (+2/+1) at 3.58 eV; (+1/0) at 5.16 eV; (0/−1) at 5.66 eV; (−1/−2) at 5.79 eV.", "At a charge of +2, with four unpaired electrons and 89% of the atoms' spin on one Fe, it has 6 O at 1.98 to 2.12 Å. At a charge of +1, with three unpaired electrons and 89% of the atoms' spin on one Fe, it has 6 O at 2.00 to 2.33 Å. At a charge of +3, with five unpaired electrons and 83% of the atoms' spin on one Fe, it has 6 O at 1.91 to 2.06 Å. At a charge of +4, with four unpaired electrons and 83% of the atoms' spin on one Fe, it has 5 O at 1.70 to 2.02 Å, and one Si atom has moved 0.9 Å away from it. At a charge of 0, with two unpaired electrons and 86% of the atoms' spin on one Fe, it has 4 O at 1.99 to 2.18 Å and 1 Si at 2.30 Å.", "At a charge of +2 the defect can capture an electron from the conduction-band bottom, which frees 3.70 eV. Of that relaxation, 0.34 eV is the correction for the cell's size, mostly for the ions' polarisation beyond it. The motion and its forces are only those within the cell. By the forces that set off that motion, the phonons' mean energy is 69 meV, and so the Huang–Rhys factor is 15. That makes the band 0.64 eV wide at half its height in the cold, and 0.68 eV at 300 K. The two states' parabolas cross 1.7 eV up, which is the classical barrier to capture without light. Any error in HSE06's gap passes into these energies. Stiff modes rule the phonons' mean energy, so the Huang–Rhys factor is a lower bound. This isn't the light of a transition within Fe's own d or f shells, which wasn't calculated. The electron is taken from its band's edge, though by this method it first traps itself in this crystal, by 0.55 eV, which would lower the zero-phonon line by as much. In our tests of an earlier version of this method in GaN, emission peaks were 0.15 to 0.9 eV too low, or 4 to 26% of its gap.", "Where Fe has a partly filled d or f shell, its levels are less sure, since r²SCAN misplaces such a shell. The spin isn't settled, since in the first supercell, with two unpaired electrons the charge of +4 lies only about 0.03 eV higher than with four; and with one unpaired electron the charge of +3 lies only about 0.11 eV higher than with five. That near the valence-band top, and at so high a charge, (+4/+3) may not lie in the gap at all, given the error of the correction for the cell's size.", "With the Fermi level less than 1.66 eV above the valence-band top its energy is below zero, so it would form until it had pushed the Fermi level back.", "The size correction reaches 2.7 eV in the first supercell, so the energy at a charge of +4 and +3 is less sure. The level (+4/+3) lies inside r²SCAN's own valence band, and would leave the gap if it moved with that edge to HSE06's. By this method, the last hole at a charge of +4 is bound hardly more deeply, if at all, than one that traps itself in the perfect crystal, which gains 0.36 eV with its self-interaction avoided. So it may belong or pass to the host, and that charge may not be stable. The charge −1 is stable by only 0.07 eV, which is within this method's error, so it may not be stable at all. Its structure at a charge of −1 and −2 isn't described here, and may differ by bonds that are broken or made. HSE06 often makes so wide a gap too narrow, by a few tenths of an eV or, in the widest, by over 2 eV, so levels may lie further from one edge or both than is given, and one just inside the true gap may be missed. The edges' error also passes into the formation energies of charged states, and of those with a shallow or localised carrier.", "The chemical potentials rest on energies at 0 K in r²SCAN, by our DFT code, of the elements, the host and any competing phases, each relaxed within its symmetry and searched for lower magnetic states in small cells. Those phases were picked from lists of known and predicted crystals by earlier calculations and learned potentials' estimates, so one may have been missed. Unmeasured cells that seem to be only the host with a little of the guest weren't counted.", "Only the nearest neighbours are listed, so longer bonds may be left out."], "on HSE06": ["Our DFT code then relaxed the perfect cell and 16 of the defect's structures in HSE06, on the same lattice. The perfect cell's atoms moved by up to 0.01 Å, which gained 0.07 eV, and the defect's structures were given the same moves beforehand. The valence-band top and the gap of 7.24 eV are HSE06's by our DFT code for the crystal's own cell, whose atoms were relaxed likewise, but on a k-mesh and with its symmetry kept. That hardly changed the gap.", "At each structure's end our DFT code searched for a lower electronic state, with the net spin free. The atoms were held in that search, so it can miss a state that is lower only once they have moved. For the states that count it found none more than 0.03 eV lower.", "At a charge of +4 the defect was also relaxed from the structure and spin that it has in DD-RSH-CAM, which gave no clearly lower state that it holds tightly. At a charge of −2 the defect was also relaxed from the structure and spin that it has in DD-RSH-CAM, which gave no clearly lower state that it holds tightly. At a charge of 0 the defect was also relaxed from the structure and spin that it has in DD-RSH-CAM, which gave no clearly lower state that it holds tightly. At a charge of −1 the defect was also relaxed from the structure and spin that it has in DD-RSH-CAM, which gave no clearly lower state that it holds tightly.", "With r²SCAN, VASP also relaxed the states that are stable or nearly so in a larger supercell, of 252 atoms whose images lie 14.5 Å apart, and corrected them likewise. That changed their energies by +0.06 eV at +4, +0.07 eV at +3, +0.01 eV at +2, −0.03 eV at +1, −0.03 eV at 0, −0.03 eV at −1 and 0.00 eV at −2. HSE06 wasn't run in that cell, and its energies at those charges are given the same changes. Any other charge takes the change of the nearest one that was repeated.", "Counting from the valence-band top, the study from r²SCAN's energies, in the same gap, has (+4/+3) at 0.30 eV; (+3/+2) at 1.72 eV; (+2/+1) at 3.54 eV; (+1/0) at 5.16 eV; (0/−1) at 5.67 eV; (−1/−2) at 5.82 eV.", "At a charge of +2, with four unpaired electrons and 88% of the atoms' spin on one Fe, it has 6 O at 1.97 to 2.12 Å. At a charge of +3, with five unpaired electrons and 82% of the atoms' spin on one Fe, it has 6 O at 1.90 to 2.05 Å. At a charge of +1, with three unpaired electrons and 88% of the atoms' spin on one Fe, it has 6 O at 1.99 to 2.32 Å. At a charge of 0, with two unpaired electrons and 83% of the atoms' spin on one Fe, it has 6 O at 2.01 to 2.45 Å. At a charge of −1, with one unpaired electron and 76% of the atoms' spin on one Fe, it has 4 O at 1.94 to 2.24 Å and 1 Si at 2.17 Å.", "The defect's own relaxation in HSE06 gained 0.04 eV at +4, 0.02 eV at +3, 0.02 eV at +2, 0.02 eV at +1, 0.09 eV at 0, 0.05 eV at −1 and 0.04 eV at −2.", "At a charge of +1 the defect can capture a hole from the valence-band top, which frees 3.83 eV. The atoms then move, by 2.1 amu^½ Å in mass-weighted distance, and give 1.07 eV to phonons, so the emission peaks at 2.76 eV. Of that relaxation, 0.39 eV is the correction for the cell's size, mostly for the ions' polarisation beyond it. The motion and its forces are only those within the cell. By the forces that set off that motion, the phonons' mean energy is 71 meV, and so the Huang–Rhys factor is 15. That makes the band 0.65 eV wide at half its height in the cold, and 0.69 eV at 300 K. The two states' parabolas cross 1.8 eV up, which is the classical barrier to capture without light. Any error in HSE06's gap passes into these energies. Stiff modes rule the phonons' mean energy, so the Huang–Rhys factor is a lower bound. This isn't the light of a transition within Fe's own d or f shells, which wasn't calculated. This hybrid's light, as it's calculated here, wasn't checked against measurement.", "Where Fe has a partly filled d or f shell, its levels are less sure, since its starting structures and spins come from semilocal functionals, and a hybrid too can misplace such a shell.", "The charge −1 is stable by only 0.07 eV, which is within this method's error, so it may not be stable at all. HSE06 often makes so wide a gap too narrow, by a few tenths of an eV or, in the widest, by over 2 eV, so levels may lie further from one edge or both than is given, and one just inside the true gap may be missed.", "Only the nearest neighbours are listed, so longer bonds may be left out."], "on DD-RSH-CAM": ["Our DFT code then relaxed the perfect cell and twelve of the defect's structures in DD-RSH-CAM, on the same lattice. The perfect cell's atoms moved by up to 0.01 Å, which gained 0.30 eV, and the defect's structures were given the same moves beforehand. The valence-band top and the gap of 8.89 eV are DD-RSH-CAM's by our DFT code for the crystal's own cell, whose atoms were relaxed likewise, but on a k-mesh and with its symmetry kept. That narrowed the gap by 0.03 eV. DD-RSH-CAM's share of exact exchange falls from 100% at short range to 27% at long range, which is the inverse of the crystal's electronic permittivity, and is half way between at 0.3 Å. Where a band edge is made of d levels whose shell isn't full, DD-RSH-CAM's gap can be far too wide: by 1 to 3 eV in the monoxides from MnO to NiO (Liu et al., 2020, J. Phys.: Condens. Matter 32, 015502). In our tests it is 0.7 eV too wide in TiO₂, whose shell is empty, and in LiCoO₂, whose cobalt has no moment, it is 6.5 eV where HSE06 gives 4.2.", "At each structure's end our DFT code searched for a lower electronic state, with the net spin free. The atoms were held in that search, so it can miss a state that is lower only once they have moved. At a charge of +4 the state that counts is that search's, with four unpaired electrons, and lies 0.81 eV below the state with two unpaired electrons from which the search began, which is part of its gain on relaxing. At a charge of −2 the state that counts is that search's, with opposed moments and no net spin, and lies 0.13 eV below the state with no net spin from which the search began, which is part of its gain on relaxing.", "With r²SCAN, VASP also relaxed the states that are stable or nearly so in a larger supercell, of 252 atoms whose images lie 14.5 Å apart, and corrected them likewise. That changed their energies by +0.06 eV at +4, +0.07 eV at +3, +0.01 eV at +2, −0.03 eV at +1, −0.03 eV at 0, −0.03 eV at −1 and 0.00 eV at −2. DD-RSH-CAM wasn't run in that cell, and its energies at those charges are given the same changes. Any other charge takes the change of the nearest one that was repeated.", "Its levels in DD-RSH-CAM aren't settled, since not every run finished soundly.", "Counting from the valence-band top, the study from r²SCAN's energies, in HSE06's gap of 7.2 eV, has (+4/+3) at 0.30 eV; (+3/+2) at 1.72 eV; (+2/+1) at 3.54 eV; (+1/0) at 5.16 eV; (0/−1) at 5.67 eV; (−1/−2) at 5.82 eV. That puts (+4/+3) 6.95 eV, (+3/+2) 5.52 eV, (+2/+1) 3.70 eV, (+1/0) 2.09 eV, (0/−1) 1.58 eV and (−1/−2) 1.43 eV below HSE06's conduction-band bottom.", "These further numbers aren't settled. By DD-RSH-CAM's own states, at +4, +3, +2, +1, 0, −1 and −2, (+3/+2) lies 2.98 eV above the valence-band top, (+2/+1) lies 3.10 eV below the conduction-band bottom, (+1/0) lies 1.43 eV below the conduction-band bottom, (0/−1) lies 1.26 eV below the conduction-band bottom and (−1/−2) lies 0.53 eV below the conduction-band bottom."]}, "run_times": ["HSE06 single point, with a search for lower states, in our DFT code, 2 runs (96 to 97 atoms): 1,235 to 1,810 s each on 8 vCPUs (AMD EPYC, Intel Xeon).", "HSE06 relaxation, with a search for lower states, in our DFT code, 17 runs (96 to 97 atoms): 587 to 8,085 s each on 8 vCPUs (AMD EPYC, Intel Xeon).", "HSE06 band edges of the host in our DFT code (12 atoms): 18 s on 16 vCPUs (AMD EPYC).", "HSE06 relaxation of the host's own cell in our DFT code (12 atoms): 39 s on 8 vCPUs (AMD EPYC).", "HSE06 band edges of the host in our DFT code (12 atoms): 88 s on 8 vCPUs (Intel Xeon).", "DD-RSH-CAM single point, with a search for lower states, in our DFT code (96 atoms): 2,568 s on 8 vCPUs (Intel Xeon).", "DD-RSH-CAM relaxation, with a search for lower states, in our DFT code, 12 runs (96 to 97 atoms): 1,277 to 41,190 s each on 8 vCPUs (AMD EPYC, Intel Xeon).", "DD-RSH-CAM band edges of the host in our DFT code (12 atoms): 33 s on 16 vCPUs (AMD EPYC).", "DD-RSH-CAM relaxation of the host's own cell in our DFT code (12 atoms): 637 s on 8 vCPUs (Intel Xeon).", "DD-RSH-CAM band edges of the host in our DFT code (12 atoms): 148 s on 8 vCPUs (Intel Xeon).", "DD-RSH-CAM relaxation, with a search for lower states, in our DFT code, which ended unfinished: 21,605 s on 8 vCPUs (Intel Xeon).", "HSE06 single point of a reference in our DFT code (1 atoms): 72 s on 8 vCPUs (AMD EPYC).", "r²SCAN single point, with a search for lower states, in our DFT code, 8 runs (96 to 97 atoms): 86 to 574 s each on 8 vCPUs (AMD EPYC, Intel Xeon).", "r²SCAN single point of a reference in our DFT code (1 atoms): 8 s on 8 vCPUs (AMD EPYC).", "G₀W₀ of the host in our DFT code (12 atoms): 10 s on 16 vCPUs (AMD EPYC).", "G₀W₀ of a doped supercell in our DFT code (97 atoms): 68 s on 16 vCPUs (AMD EPYC)."]}